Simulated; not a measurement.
{"material": "amorphous Hf₇₃Y₂₇ oxide", "nominal_atomic_percent": {"Hf": 25.48, "O": 65.1, "Y": 9.42}, "how_its_cells_were_made": "The learned potential PET-MAD-S 1.6 cooled 6 melts of about 102 atoms (starting temperature 4400 to 4500 K) at 96 to 300 K/ps, with its pressure corrected to DFT's, to 45% of their starting temperature, and then to 300 K in a few ps. VASP, in r²SCAN+rVV10 without spin, then relaxed each glass's atoms and volume at 0 K. Springs kept the hot anions from pairing. So fast a quench leaves more disorder than a real glass has, and the composition may really crystallise or unmix.", "cell": "Number 6 of 6. One cell's values scatter about the glass's.", "atoms_in_the_cell": {"Hf": 26, "O": 67, "Y": 10}, "structure": {"method": "A learned potential's quench, last relaxed in r²SCAN+rVV10 by our DFT code.", "cubic_cell_side_angstrom": 11.124, "positions_angstrom": {"Hf": [[8.91, 10.33, 1.62], [9.02, 5.98, 5.0], [3.3, 8.2, 3.01], [2.47, 3.53, 10.43], [7.22, 5.19, 10.23], [8.87, 9.22, 5.04], [6.75, 2.52, 2.08], [10.35, 3.52, 2.64], [3.17, 10.3, 5.55], [10.37, 4.74, 10.77], [0.82, 2.11, 5.6], [3.53, 11.12, 0.43], [9.6, 7.12, 8.1], [5.44, 1.7, 6.1], [0.51, 9.9, 7.07], [3.77, 2.06, 3.1], [10.88, 9.3, 10.67], [8.71, 1.99, 10.44], [6.37, 7.74, 7.63], [2.83, 7.47, 10.38], [5.87, 10.56, 2.85], [5.53, 2.31, 9.83], [3.38, 7.5, 6.97], [0.7, 1.5, 8.87], [2.6, 5.16, 4.33], [4.41, 4.41, 7.53]], "O": [[8.39, 3.01, 3.16], [4.57, 7.74, 8.94], [5.36, 6.09, 6.79], [3.6, 7.33, 1.18], [2.73, 3.95, 8.53], [0.26, 10.54, 9.05], [2.97, 9.58, 10.37], [5.68, 4.43, 9.17], [2.53, 9.43, 7.39], [5.13, 1.14, 1.72], [2.27, 1.4, 10.19], [7.65, 6.58, 8.85], [4.97, 8.73, 6.59], [9.57, 8.45, 1.07], [0.29, 2.06, 3.46], [7.0, 3.06, 0.15], [2.18, 6.85, 8.52], [9.59, 10.34, 6.56], [4.65, 3.58, 5.65], [7.17, 9.26, 1.96], [4.5, 0.13, 6.74], [1.09, 10.46, 5.17], [2.9, 1.28, 4.74], [2.82, 8.21, 5.14], [6.17, 5.99, 0.6], [4.88, 0.45, 10.16], [8.74, 11.09, 10.85], [4.34, 9.86, 4.01], [9.76, 1.5, 8.81], [7.24, 10.18, 4.57], [10.23, 5.18, 3.71], [8.18, 7.69, 6.4], [1.57, 9.0, 2.56], [4.3, 6.23, 3.62], [6.69, 9.53, 8.47], [2.54, 0.94, 1.97], [4.42, 9.76, 1.62], [11.06, 8.0, 7.02], [7.8, 4.52, 5.7], [4.25, 3.15, 0.15], [5.76, 1.4, 4.08], [0.27, 3.03, 7.47], [0.18, 4.95, 1.39], [10.93, 10.68, 1.03], [9.97, 5.47, 6.78], [2.88, 3.83, 2.85], [1.27, 4.0, 5.3], [9.96, 2.06, 5.6], [4.87, 2.44, 7.94], [2.92, 5.59, 6.35], [0.92, 7.8, 11.1], [7.2, 1.46, 9.21], [8.78, 3.93, 9.49], [8.77, 5.75, 0.39], [9.73, 7.77, 3.98], [9.48, 8.74, 9.29], [7.45, 6.36, 3.68], [10.76, 5.97, 9.24], [0.5, 3.3, 10.05], [5.47, 3.77, 2.85], [2.71, 5.42, 10.92], [9.72, 2.92, 0.79], [1.77, 6.54, 3.34], [1.42, 0.81, 7.15], [7.37, 1.68, 6.44], [7.62, 0.67, 2.29], [9.7, 10.57, 3.55]], "Y": [[1.0, 5.12, 7.51], [9.04, 3.26, 7.18], [5.97, 5.14, 4.65], [0.08, 7.15, 2.26], [4.26, 5.25, 1.44], [8.46, 10.69, 8.55], [8.36, 1.15, 4.52], [7.68, 7.16, 1.71], [0.8, 11.01, 2.97], [4.48, 10.03, 8.62]]}}, "density": {"method": "The volume that VASP's r²SCAN+rVV10 gave after the learned potential's quench.", "known_error": "It was 4% from the measured density (root mean square) in 45 oxide glasses and dense films.", "g_per_cm3": 7.96}, "thermal_conductivity": {"method": "Calculated by the harmonic theory of Allen and Feldman, in r²SCAN+rVV10 without spin, by our plane-wave PAW DFT code. That relaxed the cell's atoms again at its volume, to 0.003 eV/Å, and found its force constants by perturbation theory, at 500 eV and Γ. They were interpolated to 4×4×4 wavevectors, with the long-ranged forces of the Born charges. A mode's diffusivity sums its couplings to the others by the heat flux, and we gave that sum's delta function a Gaussian's standard deviation of 1 meV, which is four spacings of the lower half of the modes. The modes have Bose–Einstein statistics, and the structure is frozen at every temperature. Anharmonicity, the long free paths of sound waves, any electrons' heat and a film's interfaces are left out.", "known_error": "It usually reads low, and it failed its check on films. For about 55 bulk oxide glasses at room temperature, it gave a median 0.8 of the measured value, and 0.65 to 1.1 for eight in ten. About a quarter of those were measured as diffusivities, which we multiplied by our own heat capacities. For 19 oxide and nitride films the median was 0.8 too, but that range was 0.5 to 1.6, and it predicted the changes between one laboratory's films no better than assuming none. In–Zn and In–Ga–Zn oxides read 0.45 to 0.75, and no oxide of Hf or Zr could be checked. Other temperatures are nearly unchecked, and the cold values can be much lower still, as Si₃N₄'s was at 100 K.", "at_300_k_w_per_m_k": 0.818, "along_x_y_and_z_at_300_k_w_per_m_k": [0.771, 0.843, 0.839], "by_temperature_w_per_m_k": {"100 K": 0.421, "150 K": 0.572, "200 K": 0.683, "250 K": 0.762, "300 K": 0.818, "400 K": 0.887, "500 K": 0.926, "600 K": 0.949}}, "dielectric_response": {"method": "Perturbation theory in r²SCAN+rVV10 by our DFT code, on a shifted 2×2×2 mesh, with the ions' part from the harmonic modes at Γ. One soft mode can dominate that part in a cell.", "known_error": "These weren't themselves checked against measurements. In 356 oxide cells both constants were a median 2% above those of a method in VASP, whose static constant erred by about 25% against measured oxides. That one was 1.6 to 1.8 times too high for five of nine films with much La or Zr, and only 0.4 to 0.6 of the four highest measured constants, those of Nb₂O₅, SrTa₂O₆, LaLuO₃ and a bismuth borate.", "electronic_dielectric_constant": 4.09, "static_dielectric_constant": 17.7, "mean_born_charges_e": {"Hf": 4.83, "O": -2.46, "Y": 3.89}}, "notes_on_the_results": {"remarks": ["1 of the 6 melts showed Bragg peaks at first, and ended amorphous only when cooled again, faster."]}, "run_times": ["r²SCAN+rVV10 relaxation, perturbation theory with a field and Allen–Feldman sums in our DFT code (103 atoms): 1,088 s on 16 vCPUs (AMD EPYC)."]}